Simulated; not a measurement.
{"formula": "Pd2SnGe", "space_group": "P2_1/c", "property": "plasma frequency and Fermi velocity", "method": {"name": "r²SCAN", "program": "The DFT code and BoltzTraP2 26.3.1", "known_error": "In our tests on 28 metals, its plasma frequencies missed the measured ones by 13% in the median and were mostly too high, most of all in the magnets Fe and FeSn, at 1.7 and 2.6 times the measured."}, "notes": ["BoltzTraP2 interpolated the bands from 1494 irreducible k-points. The sums over the Fermi surface are at 300 K, without spin–orbit coupling. The plasma frequency is Drude's, unscreened. All electrons are taken to have one mean free path λ, which isn't calculated. Correlations that make electrons heavier are left out."], "structure": {"cell": {"a": 7.398, "b": 6.485, "c": 5.934, "beta": 90.14}, "sites": [["Pd", "4e", 0.1048, 0.1919, 0.4973], ["Pd", "4e", 0.346, 0.7009, 0.0084], ["Sn", "4e", 0.3769, 0.095, 0.1991], ["Ge", "4e", 0.1191, 0.5666, 0.3123]], "relaxed_in": "r²SCAN", "starting_structure": "a calculated one from the Alexandria database"}, "values": {"plasma_frequency_eV": 4.55, "rms_fermi_velocity_1e5_m_per_s": 6.84, "resistivity_times_mean_free_path_1e-16_ohm_m2": 17.1, "lowest_plasma_frequency_eV": 3.95, "highest_plasma_frequency_eV": 4.97, "resistivity_times_mean_free_path_along_best_axis_1e-16_ohm_m2": 14.0, "resistivity_times_mean_free_path_along_worst_axis_1e-16_ohm_m2": 22.7}, "ground_state": {"method": "r²SCAN", "program": "dft", "energy_above_hull_meV_per_atom": 5, "magnetic_order": "none"}, "notes_on_the_results": {"notes": ["The plasma frequency is 4.97 eV at 6° from c, 4.67 at 6° from the normal to the bc plane and 3.95 along b, with a root mean square of 4.55. On their own k-mesh, these sums have 0.30 states per eV and atom at the Fermi level.", "The resistivity times λ is 14.0 × 10⁻¹⁶ Ω m² at 3° from c, 16.8 at 3° from the normal to the bc plane and 22.7 along b, with a harmonic mean of 17.1."]}, "run_times": {"this_property": ["r²SCAN single point with band energies, 8 runs (16 atoms, 160 k-points): from 24 s (bands at 86 k-points) to 52 s (bands at 320 k-points) on 16 vCPUs, summing to 5.7 min.", "BoltzTraP2, band interpolation and Boltzmann transport, 4 runs (16 atoms, 8 bands): from 7 s (216 irreducible k-points) to 17 s (1,494 irreducible k-points) on 4 vCPUs (AMD EPYC), summing to 40 s.", "Together these used 94 vCPU-minutes."]}}